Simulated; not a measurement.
{"formula": "AlPO4", "space_group": "P3_121", "property": "Seebeck coefficient against doping and temperature", "of": {"carriers": "holes"}, "method": {"name": "Boltzmann equation at a constant relaxation time, on HSE06's bands with spin–orbit coupling, as our own script fitted them to its levels and r²SCAN's", "program": "The DFT code and BoltzTraP2 26.3.1", "known_error": "In our only tests with gaps over 1 eV in r²SCAN, on three oxides and TiCoSb, whose gaps reach 2.2 eV, it fell short of all 14 measured coefficients, typically by a third. Our checks add no k-points between the lines that a note describes, so a value can occasionally be off by several times what they show, above all where many bands cross near an edge, as in a supercell."}, "notes": ["Each mass is that of one parabolic band with as many holes and the same conductivity or Seebeck coefficient.", "The values without an axis are for grains of all orientations side by side.", "While one sign of carrier conducts, the coefficient depends on how the relaxation time changes with energy, and not on its length. The second set of values has scattering in proportion to the density of states, which in doped crystals missed measurements by more, nearly always falling short, and sometimes had the wrong sign.", "Doping only moves the Fermi level in the static crystal's bands, which is crude at 10²¹ per cm³. Phonon drag and polarons are left out, and whether the crystal can be so doped or so heated isn't calculated.", "The remaining notes are on the crystal's structure and ground state.", "The gap in r²SCAN is typically 20 to 30% too narrow, by our tests."], "caution": "Some of these results are doubtful; see the notes after them.", "structure": {"cell": {"a": 4.952, "c": 10.972}, "sites": [["Al", "3a", 0.4658, 0, "1/3"], ["P", "3b", 0.4659, 0, "5/6"], ["O", "6c", 0.1229, 0.7069, 0.2694], ["O", "6c", 0.1557, 0.7413, 0.7833]], "relaxed_in": "r²SCAN", "starting_structure": "a measured one from the Crystallography Open Database"}, "values": {"net_doping_per_cm3": [1e+18, 1e+19, 1e+20, 1e+21], "seebeck_coefficient_microvolt_per_K": {"300 K": [786, 588, 390, 194], "600 K": [845, 646, 448, 250], "900 K": [877, 679, 480, 282]}, "seebeck_coefficient_with_scattering_by_density_of_states_microvolt_per_K": {"300 K": [739, 540, 344, 160], "600 K": [831, 633, 435, 241], "900 K": [876, 677, 479, 282]}, "seebeck_coefficient_by_axis_microvolt_per_K": {"a": {"300 K": [794, 595, 397, 201], "600 K": [862, 664, 465, 268], "900 K": [895, 697, 498, 300]}, "c": {"300 K": [783, 585, 387, 190], "600 K": [836, 637, 439, 240], "900 K": [866, 668, 469, 271]}}, "conductivity_over_relaxation_time_1e18_per_ohm_m_s": {"300 K": [0.0041, 0.041, 0.41, 3.8], "600 K": [0.0028, 0.028, 0.27, 2.6], "900 K": [0.0022, 0.022, 0.22, 2.1]}, "conductivity_over_relaxation_time_by_axis_1e18_per_ohm_m_s": {"a": {"300 K": [0.002, 0.02, 0.2, 1.8], "600 K": [0.0014, 0.014, 0.14, 1.4], "900 K": [0.0012, 0.012, 0.12, 1.2]}, "c": {"300 K": [0.0085, 0.085, 0.84, 7.7], "600 K": [0.0054, 0.054, 0.53, 5.0], "900 K": [0.004, 0.04, 0.4, 3.9]}}, "fermi_level_below_the_valence_band_top_eV": {"300 K": [-0.18, -0.12, -0.06, 0.0], "600 K": [-0.42, -0.3, -0.18, -0.05], "900 K": [-0.66, -0.48, -0.31, -0.12]}, "conductivity_mass_in_electron_masses": {"300 K": [6.8, 6.8, 6.9, 7.5], "600 K": [10, 10, 10, 11], "900 K": [13, 13, 13, 13]}, "seebeck_mass_in_electron_masses": {"300 K": [9.7, 9.7, 9.6, 9.1], "600 K": [7.6, 7.6, 7.6, 7.3], "900 K": [6.5, 6.5, 6.5, 6.3]}, "highest_power_factor_over_relaxation_time_1e10_W_per_m_K2_s": {"300 K": 14, "600 K": 16, "900 K": 17}, "doping_at_that_power_factor_per_cm3": {"300 K": 1e+21, "600 K": 1e+21, "900 K": 1e+21}, "seebeck_coefficient_at_that_power_factor_microvolt_per_K": {"300 K": 194, "600 K": 250, "900 K": 282}, "gap_of_these_bands_eV": 7.71}, "ground_state": {"method": "r²SCAN", "program": "dft", "energy_above_hull_meV_per_atom": 0, "magnetic_order": "none"}, "notes_on_the_results": {"notes": ["The holes are so heavy that they may hop rather than move in bands, which the calculation assumes.", "The bands are r²SCAN's, corrected by a fit to HSE06's own levels at 37 k-points. Near the edges the fit misses a point that is left out of it by about 1 meV, on average.", "The bands have a gap of 7.71 eV, against a gap of 6.53 eV in r²SCAN with spin–orbit coupling.", "Within 0.3 eV of their top, the valence bands have maxima at K (2 valleys), at a point near k = (0.11, 0.11, 0.5) (one valley, 0.09 eV lower), at a point near k = (0, 0, 0.31) (2 valleys, in one spin–orbit branch, 0.14 eV lower), at A (one valley, in one spin–orbit branch, 0.19 eV lower) and further off at other points. Here k is in the reciprocal axes of the conventional cell. Valleys with a barrier of under 15 meV between them count as one. Where the coupling parts the spins, a valley that is named for a point may lie beside it. Where two bands cross, the interpolation can make the crossing look like a valley.", "The sums count the calculated bands' states within 1.2 eV of the band edges, with BoltzTraP2's limit on the Fermi function's argument (fd._FD_XMAX) set to 60. For the second set, our script finds the mean squared velocity at each energy in bins of 0.005 meV, on up to eight randomly shifted k-meshes.", "BoltzTraP2 interpolated the bands from 186 k-points that symmetry leaves distinct, and misses further points near the edges by about 1 meV. The crystal's lattice planes lie up to 11.0 Å apart, so each k-point near a band edge was put on a line of 12 across the zone, at right angles to those planes. As a check, the sums were repeated with lines of half as many, and with a Fourier series that is smoother from one line to the next, each time with other random shifts. That changes the given tables of Seebeck coefficients and conductivities by 3% or less, with a coefficient's size taken as at least 86 μV/K and at most 500.", "The highest power factor is sought among the dopings of 10¹⁷ to 10²¹ per cm³ that give the coefficient the carriers' own sign, and leave the Fermi level within 0.5 eV of the gap. At 300, 600 and 900 K it is still rising at one of those limits."]}, "run_times": {"this_property": ["r²SCAN+SOC single point with band energies, 4 runs (18 atoms, 75 k-points): from 8 s (bands at 7 k-points) to 29 s (bands at 65 k-points) on 16 vCPUs (AMD EPYC), summing to 67 s.", "Gaussian-process model of a hybrid's correction to the bands, 3 runs: 1 to 2 s each on 4 vCPUs (AMD EPYC), summing to 4 s.", "HSE06+SOC single point with band energies, 2 runs (18 atoms, 36 k-points, light settings): 4.6 min (bands at 12 k-points) and 4.8 min (bands at 18 k-points) on 16 vCPUs (AMD EPYC).", "r²SCAN+SOC single point with band energies (18 atoms, 75 k-points, bands at 133 k-points): 56 s on 16 vCPUs (Intel Xeon).", "BoltzTraP2, band interpolation and Boltzmann transport, 3 runs (18 atoms, 22 bands): from 32 s (186 irreducible k-points) to 42 s (105 irreducible k-points) on 4 vCPUs (AMD EPYC), summing to 1.9 min.", "BoltzTraP2, band interpolation and search for valleys (18 atoms, 22 bands, 59 irreducible k-points): 3 s on 4 vCPUs (AMD EPYC).", "Together these used 3.2 vCPU-hours."]}}